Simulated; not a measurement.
{"formula": "SrCaCu2H6", "space_group": "C2/c", "property": "orbital make-up of the electronic states", "method": {"name": "r²SCAN, with Löwdin's projections of the states", "program": "our DFT code", "known_error": "In our tests on 61 crystals, our DFT code and VASP agreed within 0.05 eV on a centre and 1 point on a share nine times in ten, but another choice of orbitals often changes a share by 10 to 60% of itself, and typically moves a centre by 0.1 eV, or by 0.3 for an early metal's d and 0.7 for a metal's p."}, "notes": ["Our DFT code projects the states on free atoms' orbitals, made orthogonal by Löwdin's method, and our own script averages over energy, so counts and shares are approximate.", "A shell's centre is the mean energy of the middle 80% of its filled states, over all its element's atoms, and its marks are the means around their 10% and 90% points. Its count includes its share of the bonds, so a formally empty shell has one too.", "Energies are from the valence-band top, and states are counted down to −12 eV. A shell may have gaps between its marks, so its centre is a mean and needn't be a level. Weight in a distant band can pull a mark far out, and the centre too.", "The shares of the highest filled and the lowest empty state are means over any states that are degenerate with them. Those within 0.3 eV can differ, since a flatter band nearby can outweigh that state.", "The empty d shells of Sr and Ca are projected on for the shares, and not for the counts.", "The d shells of Sr and Ca are wide enough to take in part of the neighbours' states, so their weight in the filled states can be too high.", "The remaining notes are on the crystal's structure and ground state.", "The gap in r²SCAN is typically 20 to 30% too narrow, by our tests."], "caution": "Some of these results are doubtful; see the notes after them.", "structure": {"cell": {"a": 8.829, "b": 9.783, "c": 5.801, "beta": 105.58}, "sites": [["Sr", "4e", 0, 0.1645, 0.25], ["Ca", "4e", 0, 0.5993, 0.25], ["Cu", "8f", 0.2255, 0.0926, 0.7867], ["H", "8f", 0.0868, 0.3934, 0.139], ["H", "8f", 0.1465, 0.2302, 0.6654], ["H", "8f", 0.1851, 0.0183, 0.0323]], "relaxed_in": "r²SCAN", "starting_structure": "a calculated one from the Alexandria database"}, "values": {"filled_shells": {"Cu 3d": {"electrons_per_atom": 9.8, "centre_eV": -2.08, "lower_mark_eV": -4.0, "upper_mark_eV": -0.9}, "H 1s": {"electrons_per_atom": 1.5, "centre_eV": -3.89, "lower_mark_eV": -6.1, "upper_mark_eV": -0.7}}, "shares_within_0.3_eV_of_the_valence_band_top_percent": {"Cu 3d": 47, "H 1s": 37, "Ca 3d": 6, "Sr 4d": 5, "the rest": 4}, "shares_within_0.3_eV_of_the_conduction_band_bottom_percent": {"Sr 4d": 27, "Ca 3d": 21, "H 1s": 6, "Cu 3d": 5, "the rest": 41}, "shares_of_the_highest_filled_state_percent": {"H 1s": 48, "Cu 3d": 43, "Sr 4d": 2, "Ca 3d": 2, "the rest": 5}, "shares_of_the_lowest_empty_state_percent": {"Sr 4d": 28, "Ca 3d": 19, "Cu 3d": 5, "H 1s": 3, "the rest": 44}}, "ground_state": {"method": "r²SCAN", "program": "our DFT code", "energy_above_hull_meV_per_atom": 62, "magnetic_order": "none"}, "notes_on_the_results": {"notes": ["The rest of the states lies in shells that aren't named, such as most elements' outer s, or in no orbital, as between the atoms. At the conduction-band bottom it is so large that the named shells are a poor description. Most metals' empty p shells aren't projected on, so their neighbours' counts and shares take in part of that weight."]}, "run_times": {"this_property": ["Our DFT code, r²SCAN single point with density of states, 2 runs (20 atoms, 80 k-points, 810-point k-mesh for the density of states): 30 to 32 s each on 16 vCPUs (Intel Xeon).", "Of these, the runs added for the analysis of the shells (methods run: r²SCAN) used 8.0 vCPU-minutes.", "Of these, the runs added for the analysis of the band edges (methods run: r²SCAN) used 8.5 vCPU-minutes.", "A calculation may also rest on runs that weren't added for it."]}}